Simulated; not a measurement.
{"formula": "Tl3Np2PuSe6", "space_group": "C2/m", "property": "orbital make-up of the electronic states", "method": {"name": "r²SCAN+rVV10, with Löwdin's projections of the states", "program": "our DFT code", "known_error": "In our tests on 61 crystals, our DFT code and VASP agreed within 0.05 eV on a centre and 1 point on a share nine times in ten, but another choice of orbitals often changes a share by 10 to 60% of itself, and typically moves a centre by 0.1 eV, or by 0.3 for an early metal's d and 0.7 for a metal's p."}, "notes": ["Our DFT code projects the states on free atoms' orbitals, made orthogonal by Löwdin's method, and our own script averages over energy, so counts and shares are approximate.", "The remaining notes are on the crystal's structure and ground state.", "A partly filled 5f shell has several states in r²SCAN, and a calculation can end in one that is up to 0.1 eV per atom above the lowest, with another gap and another ranking of the magnetic orders.", "The ground state's moments on neptunium and plutonium are the spins alone, without the orbital moments that spin–orbit coupling brings. The real moments on neptunium and plutonium, and their order, may be quite different, or they may vanish.", "r²SCAN puts the filled 5f levels of neptunium and plutonium too high and the empty ones too low, so the real gap may be much wider than r²SCAN's.", "r²SCAN+rVV10 can choose the wrong magnetic order, or give one to a crystal that really has none."], "values": {"filled_shells": null, "shares_of_the_band_edges_percent": null}, "structure": {"cell": {"a": 7.349, "b": 12.831, "c": 8.024, "beta": 108}, "sites": [["Tl", "2a", 0, 0, 0], ["Tl", "4g", 0, 0.3339, 0], ["Np", "4h", 0, 0.1667, 0.5], ["Pu", "2d", 0, 0.5, 0.5], ["Se", "4i", 0.2373, 0, 0.7097], ["Se", "8j", 0.2363, 0.3336, 0.7098]], "relaxed_in": "r²SCAN+rVV10", "starting_structure": "a calculated one from the Alexandria database"}, "ground_state": {"method": "r²SCAN+rVV10", "program": "our DFT code", "energy_above_hull_meV_per_atom": 0, "magnetic_order": "antiferromagnetic"}, "notes_on_the_results": {"notes": ["A run for this analysis departs from the ground state's: the gap between the same k-points is 0.66 eV in place of 0.48. So one of the two isn't converged, or they are in different states. For that reason its figures, which follow, don't count as the crystal's values. Filled states per atom, of the shells that this analysis covers, with their centre, and in brackets their mean energies around the 10% and the 90% mark: Tl 6s, 1.9 electrons at −5.02 eV (−6.37 to −1.70); Tl 6p, 0.9 electrons at −4.54 eV (−12.83 to −2.10); Np 6d, 1.9 electrons at −4.12 eV (−12.79 to −1.71); Np 5f, 4.2 electrons at −0.55 eV (−1.79 to −0.16); Pu 6d, 2.0 electrons at −4.63 eV (−12.96 to −1.74); Pu 5f, 5.3 electrons at −0.81 eV (−2.01 to −0.29); Se 4p, 4.5 electrons at −2.79 eV (−4.41 to −1.71). Energies are from the valence-band top, and states are counted down to −12 eV, or −17 for Tl 6s, Tl 6p, Np 6d, Pu 6d and Se 4p. A shell may have gaps between its marks, and a little weight in a distant band can pull either one far out. The d shells of Np and Pu are wide enough to take in part of their neighbours' states, so their counts can be too high. In reality the 5f states of Np and Pu are much changed by spin–orbit coupling and by correlation, which are left out, so their figures are only a rough guide.", "A run for this analysis departs from the ground state's: the gap between the same k-points is 0.66 eV in place of 0.48. So one of the two isn't converged, or they are in different states. For that reason its figures, which follow, don't count as the crystal's values. States within 0.3 eV of the valence-band top: 63% Np 5f, 18% Pu 5f, 13% Se 4p, 2% Np 6d, 1% Pu 6d, 1% Tl 6p and 1% Tl 6s. The highest filled state itself is 54% Np 5f, 30% Pu 5f, 14% Se 4p, 1% Np 6d and 1% Tl 6p. States within 0.3 eV of the conduction-band bottom: 80% Pu 5f, 7% Se 4p, 6% Np 5f, 3% Np 6d and 2% Tl 6p. The lowest empty state itself is 82% Pu 5f, 6% Se 4p, 4% Np 6d, 4% Np 5f and 1% Tl 6p. The analysis covers only Tl 6s, Tl 6p, Np 6d, Np 5f, Pu 6d, Pu 5f and Se 4p, so any other shell, such as the s of Np and Pu, counts among the other orbitals, however large its part. In reality the 5f states of Np and Pu are much changed by spin–orbit coupling and by correlation, which are left out, so their figures are only a rough guide."]}, "run_times": {"this_property": ["Our DFT code, r²SCAN+rVV10 single point with density of states (24 atoms, 75 k-points, 324-point k-mesh for the density of states, spin-polarised): 21 min on 16 vCPUs (Intel Xeon).", "Our DFT code, r²SCAN+rVV10 single point with density of states (24 atoms, 147 k-points, 324-point k-mesh for the density of states, spin-polarised): 19 min on 32 vCPUs (Intel Xeon).", "Our DFT code, r²SCAN+rVV10 single point with density of states, with its SCF unconverged (24 atoms, 147 k-points, 324-point k-mesh for the density of states, spin-polarised): 10 min on 16 vCPUs (Intel Xeon).", "Together these used 19 vCPU-hours."]}}